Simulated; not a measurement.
{"material": "amorphous Hf₆₀Ta₄₀ oxide", "family": "amorphous high-κ oxides", "design": {"base": "Hf", "second": "Ta", "second_percent": 40, "third": null, "third_percent": 0, "fourth": null, "fourth_percent": 0, "nitrogen": 0}, "nominal_atomic_percent": {"Hf": 18.75, "O": 68.75, "Ta": 12.5}, "method": "The learned potential PET-MAD-S 1.6 cooled 6 melts of about 96 atoms (starting temperature 4300 to 4500 K) at 94 to 99 K/ps, with its pressure corrected to DFT's, to 45% of their starting temperature, and then to 300 K in a few ps. r²SCAN+rVV10 then relaxed each glass's atoms and volume at 0 K. Springs kept the hot anions from pairing. So fast a quench leaves more disorder than a real glass has, and the composition may really crystallise or unmix. VASP then calculated the cells in r²SCAN+rVV10 at one k-point, without spin. A cell counts as relaxed if no force is over 0.15 eV/Å. A learned potential proposes how the ions follow a strain or a field, and directions in which it slides are pinned. That can leave one cell's modulus a fifth too high. The moduli are Voigt's averages, an upper bound. Neighbours are counted within 1.32 times the cation's usual distance to its three nearest anions, and their means are over the cations. The mean bond length averages each kind of bond's median. The formation energy is from the elements' crystals and molecules, whose runs had their own cutoff and k-meshes, with no correction. The electrons' responses are plain r²SCAN's. The spectrum is of independent electrons on a finer mesh, with the empty bands raised by HSE06's shift. Tauc's line is fitted where α is 30,000 to 200,000 per cm, and no gap is given where it ends well below the cells' lowest transitions. The index is at 633 nm, from ε∞ in a finite field, with that spectrum's dispersion.", "check_against_measurements": {"summary": "Against measurements on dense films and bulk glasses of oxides and oxynitrides, this method's mean error, and its root-mean-square error in a change, were: density 1% low and 5% (45 cases); Young's modulus 18% low and 21% (29 cases); index 1% high and 3% (34 cases); dielectric constant κ 3% low and 37% (76 cases); Tauc gap 13% low and 23% (31 cases, and 1 with no value). Over amorphous materials of all sorts, they were 1% high and 2% for 50 bond lengths, and 1% high and 13% for 53 coordination numbers. No formation energy or thermal conductivity was compared.", "properties": {"density": {"bar": "met", "least_change_taken_as_resolved": "12%"}, "Young's modulus": {"bar": "missed, with an error in a change of 21% (23% among films), against a bar of 11% and 64% for predicting no change", "least_change_taken_as_resolved": "26%"}, "refractive index": {"bar": "missed, with an error in a change of 4.1% among films, against a bar of 3.5% and 19% for predicting no change", "least_change_taken_as_resolved": "7%"}, "dielectric constant κ": {"bar": "missed, with an error in a change of 37% (45% among films), against a bar of 15% and 90% for predicting no change", "least_change_taken_as_resolved": "57%"}, "Tauc gap": {"bar": "missed, with an error in a change of 23%, against a bar of 9% and 39% for predicting no change", "least_change_taken_as_resolved": "26%"}, "mean bond length": {"bar": "missed, with an error in a change of 2.7% among films, against a bar of 2% and 22% for predicting no change", "least_change_taken_as_resolved": "4%"}, "mean coordination number": {"bar": "missed, with an error in a change of 13% (15% among films), against a bar of 10% and 69% for predicting no change", "least_change_taken_as_resolved": "17%"}}}, "density_g_per_cm3": {"mean": 8.631, "standard_error": 0.067, "cells": 6}, "youngs_modulus_gpa": {"mean": 129.92, "standard_error": 6.249, "cells": 6}, "refractive_index": {"mean": 2.095, "standard_error": 0.008, "cells": 4}, "static_dielectric_constant": {"mean": 17.736, "standard_error": 0.901, "cells": 4}, "tauc_gap_ev": {"mean": 4.952, "standard_error": 0.054, "cells": 4}, "mean_coordination": {"mean": 6.138, "standard_error": 0.051, "cells": 6}, "mean_bond_length_angstrom": {"mean": 2.062, "standard_error": 0.005, "cells": 6}, "formation_energy_ev_per_atom": {"mean": -3.425, "standard_error": 0.007, "cells": 6}, "reuss_lower_bound_on_youngs_modulus_gpa": 108.403, "neighbours": {"Hf": {"O": {"number": 6.358, "median_distance_angstrom": 2.11}}, "O": {"Hf": {"number": 1.741, "median_distance_angstrom": 2.11}, "Ta": {"number": 1.05, "median_distance_angstrom": 1.983}}, "Ta": {"O": {"number": 5.806, "median_distance_angstrom": 1.983}}}, "spectrum": {"note": "Near and below the gap it includes the defect states that so fast a quench leaves.", "photon_energy_ev": [4.0, 4.5, 5.0, 5.5, 6.0, 6.5, 7.0, 7.5, 8.0], "epsilon_2": [0.0, 0.0, 0.049, 0.509, 1.787, 3.349, 4.356, 4.958, 5.189]}, "notes_on_the_results": {"remarks": ["HSE06's highest filled and lowest empty levels at Γ, which may be a defect's, lie 4.78, 4.81, 4.64, 5.09 eV apart in the cells. It puts the six levels on each side of the gap 1.09 eV further apart, on average, than r²SCAN does.", "Tauc's line is fitted to the cells' mean r²SCAN spectrum of independent electrons, raised by that much, where α is 30,000 to 200,000 cm⁻¹. α first reaches 10,000 cm⁻¹ at 5.10 eV and 100,000 cm⁻¹ at 5.70 eV.", "The cells' own indices are 2.089, 2.112, 2.077, 2.101, and those cells' mean density is 8.675 g/cm³."]}, "run_times": ["melt and quench on the learned potential PET-MAD-S 1.6, 5 runs (96 to 99 atoms): 3,881 to 7,581 s each on 4 vCPUs (AMD EPYC, Intel Xeon).", "r²SCAN+rVV10 relaxation in VASP, 6 runs (96 to 99 atoms): 281 to 752 s each on 16 vCPUs (AMD EPYC, Intel Xeon).", "r²SCAN response to a field in VASP, 4 runs (96 to 99 atoms): 1,259 to 1,933 s each on 16 vCPUs (AMD EPYC, Intel Xeon).", "r²SCAN+rVV10 force constants in VASP, 4 runs (96 to 99 atoms): 476 to 726 s each on 16 vCPUs (AMD EPYC, Intel Xeon).", "r²SCAN+rVV10 elastic constants in VASP, 6 runs (96 to 99 atoms): 714 to 1,382 s each on 16 vCPUs (AMD EPYC, Intel Xeon).", "HSE06 levels in VASP, 4 runs (96 to 99 atoms): 204 to 373 s each on 16 vCPUs (AMD EPYC).", "r²SCAN optical spectrum in VASP, 4 runs (96 to 99 atoms): 518 to 882 s each on 16 vCPUs (AMD EPYC, Intel Xeon).", "melt and quench on the learned potential PET-MAD-S 1.6 (with VASP's single points, to correct its pressure) (96 atoms): 6,171 s on 4 vCPUs (AMD EPYC)."]}